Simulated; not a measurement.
{"formula": "LaNi2P2", "space_group": "I4/mmm", "property": "relaxed structure and formation energy", "method": {"name": "r²SCAN", "program": "dft", "known_error": "On compounds other than oxides and halides in our tests, it missed measured formation enthalpies by 0.06 eV per atom and volumes by 1.6% on average. Its competing phases and elements may have used any of our builds. Put on one zero, their energies agreed within 0.13 meV per atom in nine of ten, but about one magnetic run in fifty ended in another state."}, "notes": ["A learned potential took the relaxation's first steps, and DFT finished it. No distortion of lower symmetry was looked for, except any that an order of spins or orbitals brings, so the crystal may be unstable against one.", "The hull is built from a list of measured and predicted phases of these elements, in the same method. Most of those were relaxed by a learned potential and then loosely by DFT, which in a few left the potential's cell as it was.", "In our tests the cohesive energies of 22 transition metals missed by 0.4 eV per atom on average, and a compound carries its elements' errors in proportion.", "The states at the Fermi level are averaged over about 0.1 eV.", "The formation energy is relative to double hcp La, ferromagnetic fcc Ni and black P (measured enthalpies usually start from red P or else from white P, which lies higher)."], "caution": "Some of these results are doubtful; see the notes after them.", "structure": {"cell": {"a": 3.902, "c": 10.529}, "sites": [["La", "2a", 0, 0, 0], ["Ni", "4d", 0, 0.5, 0.25], ["P", "4e", 0, 0, 0.3559]], "relaxed_in": "r²SCAN", "before_relaxation": {"source": "a measured one from the Crystallography Open Database", "space_group": "I4/mmm", "cell": {"a": 4.007, "c": 9.632}, "sites": [["La", "2a", 0, 0, 0], ["Ni", "4d", 0, 0.5, 0.25], ["P", "4e", 0, 0, 0.376]]}}, "values": {"formation_energy_eV_per_atom": -1.06, "energy_above_hull_meV_per_atom": 14, "cohesive_energy_eV_per_atom": 5.06, "band_gap_eV": 0.0, "states_at_fermi_level_per_eV_per_atom": 0.61, "unenhanced_sommerfeld_coefficient_mJ_per_K2_per_mol_of_atoms": 1.44, "density_g_per_cm3": 6.59, "volume_Å3_per_atom": 16.03, "magnetic_order": "none", "dimensions_of_bonding": 3, "is_polar": false, "nearest_neighbours_Å": {"Ni–P": 2.25, "La–P": 3.15}, "neighbours": {"La": "8 P at 3.15 Å, 8 Ni at 3.28 Å and 4 La at 3.90 Å [distorted LaP₈ cube; 2 more P at 3.75 Å]", "Ni": "4 P at 2.25 Å, 4 Ni at 2.76 Å and 4 La at 3.28 Å [NiP₄ tetrahedron, angles 104 to 120°]", "P": "4 Ni at 2.25 Å and 4 La at 3.15 Å"}, "lowest_mixture_of_other_formulas": [{"formula": "LaNi5P3", "space_group": "Cmcm", "share_of_atoms": 0.67, "formation_energy_eV_per_atom": -0.864, "structure_is_from": "the Materials Project"}, {"formula": "LaP", "space_group": "Fm-3m", "share_of_atoms": 0.195, "formation_energy_eV_per_atom": -1.823, "structure_is_from": "the Materials Project"}, {"formula": "La6Ni6P17", "space_group": "I-43m", "share_of_atoms": 0.135, "formation_energy_eV_per_atom": -1.038, "structure_is_from": "the Materials Project"}], "energy_above_that_mixture_meV_per_atom": 14}, "measured": ["Measured at an unlisted temperature: a = 4.007 Å and c = 9.632 Å (Jeitschko and Jaberg, Journal of Solid State Chemistry 35, 312, 1980; COD 1538578). The relaxed volume is 3.7% larger. In the measured cell, the relaxed fractional coordinates put every atom within 0.20 Å of its measured place. One P atom's nearest neighbours in the measured crystal include P at 2.39 Å, and in the relaxed one those two lie 3.03 Å apart.", "Measurements find no magnetic order, down to 1.8 K, from the magnetic susceptibility, on a polycrystal (Goetsch et al., arXiv:1112.1864, 2011).", "The measured Sommerfeld coefficient is 7.4 mJ/K² per mole of formula units, at low temperatures, from the heat capacity, on a polycrystal (Goetsch et al., arXiv:1112.1864, 2011).", "Measured: Sommerfeld coefficient 1.48 mJ/(K² mol of atoms) (at low temperatures, from the heat capacity, on a polycrystal).", "Measured: band gap 0 eV (metallic, no gap).", "Measured: volume 15.47 Å³/atom (diffraction)."], "notes_on_the_results": {"notes": ["Its cell's c ends 9% longer than in the measured structure from which it began, which is beyond the usual error.", "Through its 8 P, La shares faces with 4 La, edges with 4 La and 8 Ni, and corners with 16 Ni. Through its 4 P, Ni shares edges with 4 La and 4 Ni, and corners with 8 La and 4 Ni (Ni–P–Ni 120°).", "Another structure of this formula, one built by analogy with a form of LaNi₂As₂, in space group P4/nmm, lies 5 meV per atom below the crystal, which counts as a tie, and its volume is about 4% smaller.", "No lower state came from starting with parallel or opposed spins."]}, "run_times": {"relaxation_and_ground_state": ["r²SCAN single point, 12 runs: from 5 s (5 atoms, 400 k-points, light settings) to 12 s (10 atoms, 200 k-points, spin-polarised, light settings) on 4 vCPUs, summing to 96 s.", "r²SCAN relaxation, 2 runs (5 atoms, 512 k-points): 8 s (2 steps) and 17 s (11 steps) on 4 vCPUs (AMD EPYC).", "r²SCAN single point with band energies (5 atoms, 576 k-points, bands at 284 k-points): 12 s on 4 vCPUs (AMD EPYC).", "Together these used 8.9 vCPU-minutes."]}}